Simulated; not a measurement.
{"formula": "Zr4InAlC2", "space_group": "P-6m2", "property": "relaxed structure and formation energy", "method": {"name": "r²SCAN", "program": "dft", "known_error": "On alloys and other crystals with few anions or none in our tests, it missed measured formation enthalpies by 0.05 eV per atom and volumes by 1.5% on average. Its competing phases and elements may have used any of our builds. Put on one zero, their energies agreed within 0.13 meV per atom in nine of ten, but about one magnetic run in fifty ended in another state."}, "notes": ["A learned potential took the relaxation's first steps, and DFT finished it. No distortion of lower symmetry was looked for, except any that an order of spins or orbitals brings, so the crystal may be unstable against one.", "The hull is built from a list of measured and predicted phases of these elements, in the same method. Most of those were relaxed by a learned potential and then loosely by DFT, which in a few left the potential's cell as it was.", "In our tests the cohesive energies of 22 transition metals missed by 0.4 eV per atom on average, and a compound carries its elements' errors in proportion.", "The states at the Fermi level are averaged over about 0.1 eV.", "A label such as Zr1 counts that element's sites, in the structure's order.", "Our list of phases has no other structure of this formula, so none was compared."], "values": {"formation_energy_eV_per_atom": -0.787, "energy_above_hull_meV_per_atom": 36, "cohesive_energy_eV_per_atom": 6.28, "band_gap_eV": 0.0, "states_at_fermi_level_per_eV_per_atom": 0.28, "unenhanced_sommerfeld_coefficient_mJ_per_K2_per_mol_of_atoms": 0.65, "density_g_per_cm3": 6.16, "volume_Å3_per_atom": 17.89, "magnetic_order": "none", "dimensions_of_bonding": 3, "is_polar": false, "nearest_neighbours_Å": {"Zr–C": 2.29, "Zr–Al": 3.06, "Zr–In": 3.18}, "neighbours": {"Zr1": "3 C at 2.31 Å, 3 Al at 3.06 Å and 9 Zr (3 at 3.16 and 6 at 3.34 Å)", "Zr2": "3 C at 2.29 Å, 9 Zr (3 at 3.16 and 6 at 3.34 Å) and 3 In at 3.18 Å", "In": "6 Zr at 3.18 Å and 6 In at 3.34 Å [anticuboctahedron]", "Al": "6 Zr at 3.06 Å", "C": "6 Zr (3 at 2.29 and 3 at 2.31 Å) [CZr₆ octahedron, angles 87 to 94°]"}, "shortest_distances_of_other_pairs_Å": {"Al–Al": 3.34}, "lowest_mixture_of_other_formulas": [{"formula": "Zr3InC2", "space_group": "P6_3/mmc", "share_of_atoms": 0.75, "formation_energy_eV_per_atom": -0.916, "structure_is_from": "Alexandria"}, {"formula": "Zr6Al7", "space_group": "R-3m", "share_of_atoms": 0.163, "formation_energy_eV_per_atom": -0.558, "structure_is_by_analogy": true}, {"formula": "Zr4Al3", "space_group": "P6/mmm", "share_of_atoms": 0.087, "formation_energy_eV_per_atom": -0.512, "structure_is_from": "the Materials Project"}], "energy_above_that_mixture_meV_per_atom": 36}, "structure": {"cell": {"a": 3.341, "c": 14.807}, "sites": [["Zr", "2g", 0, 0, 0.3398], ["Zr", "2h", "1/3", "2/3", 0.1707], ["In", "1a", 0, 0, 0], ["Al", "1d", "1/3", "2/3", 0.5], ["C", "2i", "2/3", "1/3", 0.2541]], "relaxed_in": "r²SCAN", "before_relaxation": {"source": "a calculated one from the Open Quantum Materials Database", "space_group": "P-6m2", "cell": {"a": 3.352, "c": 14.824}, "sites": [["Zr", "2g", 0, 0, 0.3404], ["Zr", "2h", "1/3", "2/3", 0.1711], ["In", "1a", 0, 0, 0], ["Al", "1d", "1/3", "2/3", 0.5], ["C", "2i", "2/3", "1/3", 0.2546]]}}, "notes_on_the_results": {"notes": ["Through its 3 C, each Zr shares edges with 3 Zr, and corners with 9 Zr (Zr–C–Zr 93 to 179°). That count leaves out In and Al.", "The formation energy is relative to ω-Zr (lower in r²SCAN than its usual form), tetragonal In, fcc Al and graphite.", "No lower state came from starting with parallel spins."]}, "run_times": {"relaxation_and_ground_state": ["The learned potential PET-MAD, first guess at the structure, which DFT may not use (8 atoms): 12 s on 4 vCPUs (AMD EPYC).", "r²SCAN single point, 5 runs (8 atoms): from 9 s (363 k-points, light settings) to 17 s (900 k-points) on 4 vCPUs (AMD EPYC), summing to 60 s.", "r²SCAN relaxation (8 atoms, 363 k-points, 5 steps): 14 s on 4 vCPUs (AMD EPYC).", "r²SCAN single point with band energies (8 atoms, 432 k-points, bands at 150 k-points): 16 s on 4 vCPUs (AMD EPYC).", "Together these used 6.8 vCPU-minutes."]}}